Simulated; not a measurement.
{"formula": "Mn4B2S6O25", "space_group": "P-3", "property": "band gap", "method": {"name": "HSE06, without phonons or spin–orbit coupling", "program": "dft", "known_error": "We have no test on such salts of divalent manganese, and in our tests on ten ionic halides without moments, to which it gave 4 to 6 eV, HSE06 was 1.1 to 2.6 eV narrower than the measured band gap."}, "notes": ["The least direct gap is taken within one spin.", "HSE06's band edges were sought on its k-mesh, at points where the ground state's bands lie at or near their edges, and where its own levels pointed to a narrower gap. So a place that symmetry doesn't fix is usually taken from those bands, and is only rough.", "Excitations within a partly filled d shell can absorb light far below this gap.", "Coordinates of k are in the reciprocal axes of the conventional cell.", "The remaining notes are on the crystal's structure and ground state.", "r²SCAN+U can choose the wrong magnetic order, or give one to a crystal that really has none."], "values": {"band_gap_eV": 6.6, "gap_type": "indirect, but nearly direct", "valence_top_at": "L", "conduction_bottom_at": "A", "least_direct_gap_eV": 6.62, "least_direct_gap_at": "near k = (0.13, 0, 0.33)", "sizes_of_the_largest_moments_within_atomic_spheres_μB": {"Mn": 4.26}}, "structure": {"cell": {"a": 8.132, "c": 7.786}, "sites": [["Mn", "2d", "1/3", "2/3", 0.0441], ["Mn", "2d", "1/3", "2/3", 0.4571], ["B", "2c", 0, 0, 0.1738], ["S", "6g", 0.0387, 0.345, 0.7509], ["O", "1a", 0, 0, 0], ["O", "6g", 0.0605, 0.87, 0.2535], ["O", "6g", 0.1178, 0.6109, 0.2506], ["O", "6g", 0.1502, 0.4146, 0.9082], ["O", "6g", 0.1535, 0.418, 0.5963]], "relaxed_in": "r²SCAN+U (U = 1.7 eV on Mn)", "starting_structure": "a calculated one from the Open Quantum Materials Database"}, "ground_state": {"method": "r²SCAN+U", "program": "dft", "energy_above_hull_meV_per_atom": 0, "band_gap_eV": 5.43, "magnetic_order": "ferrimagnetic"}, "notes_on_the_results": {"notes": ["Both edges belong to the spin of the negative moments.", "The remaining notes are on the crystal's structure and ground state.", "Its opposed Mn moments are equal, as in an antiferromagnet, and it counts as ferrimagnetic only because no symmetry relates their sites."]}, "run_times": {"this_property": ["HSE06 single point with band energies (37 atoms, 12 k-points, bands at 3 k-points, spin-polarised): 2.0 min on 16 vCPUs (AMD EPYC)."]}}